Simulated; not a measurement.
{"formula": "Cs2CdZn2S4", "space_group": "C2/m", "property": "relaxed structure and formation energy", "method": {"name": "r²SCAN+rVV10", "program": "dft"}, "notes": ["A learned potential took the relaxation's first steps, and DFT finished it. No distortion of lower symmetry was looked for, except any that an order of spins or orbitals brings, so the crystal may be unstable against one.", "The hull is built from a list of measured and predicted phases of these elements, in the same method. Most of those were relaxed by a learned potential and then loosely by DFT, which in a few left the potential's cell as it was.", "A label such as S1 counts that element's sites, in the structure's order.", "The formation energy is relative to bcc Cs, hcp Cd, hcp Zn and orthorhombic S₈.", "Our list of phases has no other structure of this formula, so none was compared.", "The gap in r²SCAN+rVV10 is typically 20 to 30% too narrow, by our tests."], "values": {"formation_energy_eV_per_atom": -1.122, "energy_above_hull_meV_per_atom": 28, "cohesive_energy_eV_per_atom": 3.18, "band_gap_eV": 2.63, "gap_is_direct": false, "least_direct_gap_eV": 2.68, "density_g_per_cm3": 4.62, "volume_Å3_per_atom": 25.46, "magnetic_order": "none", "dimensions_of_bonding": 3, "is_polar": false, "nearest_neighbours_Å": {"Zn–S": 2.3, "Cd–S": 2.66, "Cs–S": 3.51}, "neighbours": {"Cs": "7 S (2 at 3.51, 3 at 3.52 and 2 at 3.54 Å)", "Cd": "6 S (4 at 2.66 and 2 at 3.14 Å) [CdS₆ octahedron, uneven bonds, angles 84 to 96°]", "Zn": "4 S (1 at 2.30, 2 at 2.37 and 1 at 2.44 Å) [ZnS₄ tetrahedron, angles 101 to 116°]", "S1": "3 Zn (2 at 2.37 and 1 at 2.44 Å), 1 Cd at 3.14 Å and 3 Cs at 3.52 Å", "S2": "1 Zn at 2.30 Å, 2 Cd at 2.66 Å and 4 Cs (2 at 3.51 and 2 at 3.54 Å)"}, "shortest_distances_of_other_pairs_Å": {"Zn–Zn": 3.08, "Cd–Zn": 3.37, "Cs–Cs": 3.89, "Cs–Zn": 3.9, "Cd–Cd": 3.91}, "lowest_mixture_of_other_formulas": [{"formula": "Cs2Zn3S4", "space_group": "Ibam", "share_of_atoms": 0.667, "formation_energy_eV_per_atom": -1.189, "structure_is_from": "the Materials Project"}, {"formula": "Cs2Cd3S4", "space_group": "Ibam", "share_of_atoms": 0.333, "formation_energy_eV_per_atom": -1.071, "structure_is_by_analogy": true}], "energy_above_that_mixture_meV_per_atom": 28}, "structure": {"cell": {"a": 15.699, "b": 3.914, "c": 7.828, "beta": 107.67}, "sites": [["Cs", "4i", 0.1278, 0, 0.5328], ["Cd", "2a", 0, 0, 0], ["Zn", "4i", 0.3279, 0, 0.0184], ["S", "4i", 0.2091, 0, 0.1606], ["S", "4i", 0.472, 0, 0.2076]], "relaxed_in": "r²SCAN+rVV10", "before_relaxation": {"source": "a calculated one from the Alexandria database", "space_group": "C2/m", "cell": {"a": 16.305, "b": 3.966, "c": 7.893, "beta": 107.93}, "sites": [["Cs", "4i", 0.1263, 0, 0.5316], ["Cd", "2a", 0, 0, 0], ["Zn", "4i", 0.3264, 0, 0.0147], ["S", "4i", 0.2131, 0, 0.164], ["S", "4i", 0.4686, 0, 0.2015]]}}, "notes_on_the_results": {"notes": ["Through its 6 S, Cd shares edges with 2 Cd and 4 Zn, and corners with 2 Zn. Through its 4 S, Zn shares edges with 2 Cd and 2 Zn, and corners with 1 Cd and 2 Zn (Zn–S–Zn 111°). That count leaves out Cs.", "No moments survive from a start with parallel spins.", "The band gap is indirect, from the zone-boundary point k = (1, 0, −0.5) to Γ. The least direct gap lies at Γ. Here k is in the reciprocal axes of the conventional cell."], "on_the_method": {"known_error": "On compounds with a large volume per atom in our tests, it missed measured formation enthalpies by 0.06 eV per atom and volumes by 1.7% on average. Its competing phases and elements may have used any of our builds. Put on one zero, their energies agreed within 0.13 meV per atom in nine of ten, but about one magnetic run in fifty ended in another state."}}, "run_times": {"relaxation_and_ground_state": ["The learned potential PET-MAD, first guess at the structure, which DFT may not use (9 atoms): 11 s on 4 vCPUs (Intel Xeon).", "r²SCAN+rVV10 single point, 2 runs (9 atoms): 25 s (36 k-points, spin-polarised) and 30 s (160 k-points) on 4 vCPUs (Intel Xeon).", "r²SCAN+rVV10 relaxation (9 atoms, 36 k-points, 5 steps): 26 s on 4 vCPUs (Intel Xeon).", "r²SCAN+rVV10 single point with band energies (9 atoms, 48 k-points, bands at 108 k-points): 9 s on 16 vCPUs (Intel Xeon).", "r²SCAN+rVV10 single point with band energies (9 atoms, 48 k-points, bands at 16 k-points): 13 s on 4 vCPUs (Intel Xeon).", "Together these used 9.4 vCPU-minutes."]}}